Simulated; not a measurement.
{"material": "amorphous La₈₈Al₁₂ oxide", "nominal_atomic_percent": {"Al": 4.8, "La": 35.2, "O": 60.0}, "how_its_cells_were_made": "The learned potential PET-MAD-S 1.6 cooled 6 melts of about 100 atoms (starting temperature 3600 to 3900 K) at 80 to 86 K/ps, with its pressure corrected to DFT's, to 45% of their starting temperature, and then to 300 K in a few ps. VASP, in r²SCAN+rVV10 without spin, then relaxed each glass's atoms and volume at 0 K. Springs kept the hot anions from pairing. So fast a quench leaves more disorder than a real glass has, and the composition may really crystallise or unmix.", "cell": "Number 4 of 6. One cell's values scatter about the glass's.", "atoms_in_the_cell": {"Al": 4, "La": 36, "O": 60}, "structure": {"method": "A learned potential's quench, last relaxed in r²SCAN+rVV10 by our DFT code.", "cubic_cell_side_angstrom": 11.894, "positions_angstrom": {"Al": [[9.48, 3.57, 2.7], [1.71, 0.96, 11.18], [4.61, 4.15, 10.8], [4.69, 1.02, 10.51]], "La": [[8.35, 11.82, 5.51], [7.6, 8.49, 6.94], [2.13, 6.76, 10.91], [9.6, 10.17, 2.47], [10.98, 4.09, 9.61], [1.94, 9.55, 8.44], [4.11, 5.78, 2.0], [9.98, 6.35, 4.29], [1.47, 8.02, 2.75], [3.89, 9.91, 0.33], [3.6, 2.07, 1.7], [0.38, 4.06, 1.24], [10.05, 1.29, 0.23], [6.51, 8.43, 2.63], [5.06, 1.56, 5.53], [7.71, 10.54, 10.88], [0.92, 6.57, 6.51], [6.13, 7.39, 10.45], [1.96, 1.39, 7.54], [4.37, 7.2, 5.52], [9.83, 7.03, 0.73], [4.51, 4.56, 7.92], [10.73, 0.05, 8.6], [2.31, 3.95, 4.74], [6.76, 4.16, 4.25], [3.57, 10.42, 4.57], [7.65, 4.17, 11.64], [8.01, 5.22, 7.68], [0.44, 0.77, 3.26], [5.08, 10.59, 8.07], [10.55, 7.86, 9.3], [7.39, 1.75, 8.58], [10.82, 3.1, 6.1], [6.65, 0.61, 2.29], [0.16, 10.14, 11.85], [11.72, 10.0, 5.6]], "O": [[10.73, 2.38, 2.43], [4.98, 0.64, 0.33], [1.91, 8.72, 0.39], [6.26, 9.33, 0.44], [4.02, 8.87, 2.76], [5.98, 5.08, 10.08], [11.79, 2.37, 8.2], [4.82, 3.91, 0.61], [1.77, 2.57, 11.87], [5.75, 6.48, 7.33], [4.55, 3.47, 3.64], [11.74, 9.86, 9.48], [11.39, 6.26, 10.85], [1.01, 7.46, 8.69], [8.61, 3.69, 9.41], [0.84, 1.97, 5.41], [10.56, 5.21, 7.62], [7.09, 1.6, 4.3], [2.97, 5.6, 6.58], [1.78, 5.92, 1.22], [2.13, 11.69, 0.56], [3.01, 0.68, 9.93], [5.8, 6.33, 3.61], [8.92, 0.55, 10.05], [0.12, 4.87, 5.09], [3.45, 2.87, 6.61], [2.35, 8.69, 6.23], [2.73, 6.3, 3.91], [1.71, 2.83, 2.76], [10.22, 5.15, 2.22], [4.33, 7.06, 0.05], [9.64, 9.05, 11.27], [0.05, 0.59, 10.67], [3.78, 9.26, 9.85], [7.65, 6.35, 0.14], [5.95, 0.07, 9.73], [3.62, 11.77, 6.57], [3.22, 4.87, 10.0], [1.36, 10.44, 3.83], [8.76, 7.89, 2.76], [5.51, 9.27, 5.94], [10.43, 11.46, 4.31], [5.1, 2.64, 9.97], [11.32, 8.59, 1.76], [6.51, 0.26, 6.95], [8.27, 6.59, 5.76], [9.14, 3.96, 4.42], [11.7, 7.84, 4.79], [11.17, 11.61, 1.5], [7.91, 3.19, 1.96], [6.78, 9.33, 9.02], [9.26, 1.37, 7.08], [0.73, 11.3, 7.3], [4.38, 0.44, 3.42], [8.38, 11.72, 1.0], [9.55, 10.0, 6.88], [8.38, 7.14, 8.81], [10.17, 3.6, 11.74], [6.42, 3.5, 6.69], [7.4, 10.57, 3.47]]}}, "density": {"method": "The volume that VASP's r²SCAN+rVV10 gave after the learned potential's quench.", "known_error": "It was 4% from the measured density (root mean square) in 45 oxide glasses and dense films.", "g_per_cm3": 5.99}, "thermal_conductivity": {"method": "Calculated by the harmonic theory of Allen and Feldman, in r²SCAN+rVV10 without spin, by our plane-wave PAW DFT code. That relaxed the cell's atoms again at its volume, to 0.003 eV/Å, and found its force constants by perturbation theory, at 500 eV and Γ. They were interpolated to 4×4×4 wavevectors, with the long-ranged forces of the Born charges. A mode's diffusivity sums its couplings to the others by the heat flux, and we gave that sum's delta function a Gaussian's standard deviation of 0.82 meV, which is four spacings of the lower half of the modes. The modes have Bose–Einstein statistics, and the structure is frozen at every temperature. Anharmonicity, the long free paths of sound waves, any electrons' heat and a film's interfaces are left out.", "known_error": "It usually reads low, and it failed its check on films. For about 55 bulk oxide glasses at room temperature, it gave a median 0.8 of the measured value, and 0.65 to 1.1 for eight in ten. About a quarter of those were measured as diffusivities, which we multiplied by our own heat capacities. For 19 oxide and nitride films the median was 0.8 too, but that range was 0.5 to 1.6, and it predicted the changes between one laboratory's films no better than assuming none. In–Zn and In–Ga–Zn oxides read 0.45 to 0.75, and no oxide of Hf or Zr could be checked. Other temperatures are nearly unchecked, and the cold values can be much lower still, as Si₃N₄'s was at 100 K.", "at_300_k_w_per_m_k": 0.706, "along_x_y_and_z_at_300_k_w_per_m_k": [0.747, 0.704, 0.669], "by_temperature_w_per_m_k": {"100 K": 0.425, "150 K": 0.55, "200 K": 0.627, "250 K": 0.675, "300 K": 0.706, "400 K": 0.742, "500 K": 0.76, "600 K": 0.771}}, "dielectric_response": {"method": "Perturbation theory in r²SCAN+rVV10 by our DFT code, on a shifted 2×2×2 mesh, with the ions' part from the harmonic modes at Γ. One soft mode can dominate that part in a cell.", "known_error": "These weren't themselves checked against measurements. In 356 oxide cells both constants were a median 2% above those of a method in VASP, whose static constant erred by about 25% against measured oxides. That one was 1.6 to 1.8 times too high for five of nine films with much La or Zr, and only 0.4 to 0.6 of the four highest measured constants, those of Nb₂O₅, SrTa₂O₆, LaLuO₃ and a bismuth borate.", "electronic_dielectric_constant": 4.16, "static_dielectric_constant": 29.7, "mean_born_charges_e": {"Al": 2.65, "La": 4.03, "O": -2.59}}, "run_times": ["r²SCAN+rVV10 relaxation, perturbation theory with a field and Allen–Feldman sums in our DFT code (100 atoms): 834 s on 16 vCPUs (AMD EPYC)."]}